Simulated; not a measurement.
{"formula": "K3Fe2H9", "space_group": "P6_3/mmc", "property": "orbital make-up of the electronic states", "method": {"name": "r²SCAN, with Löwdin's projections of the states", "program": "our DFT code", "known_error": "In our tests on 61 crystals, our DFT code and VASP agreed within 0.05 eV on a centre and 1 point on a share nine times in ten, but another choice of orbitals often changes a share by 10 to 60% of itself, and typically moves a centre by 0.1 eV, or by 0.3 for an early metal's d and 0.7 for a metal's p."}, "notes": ["Our DFT code projects the states on free atoms' orbitals, made orthogonal by Löwdin's method, and our own script averages over energy, so counts and shares are approximate.", "A shell's centre is the mean energy of the middle 80% of its filled states, over all its element's atoms, and its marks are the means around their 10% and 90% points. Its count includes its share of the bonds, so a formally empty shell has one too.", "Energies are from the valence-band top, and states are counted down to −12 eV, or −17 for K 3p. A shell may have gaps between its marks, so its centre is a mean and needn't be a level. Weight in a distant band can pull a mark far out, and the centre too.", "The shares of the highest filled and the lowest empty state are means over any states that are degenerate with them. Those within 0.3 eV can differ, since a flatter band nearby can outweigh that state.", "The rest of the states lies in shells that aren't named, such as most elements' outer s, or in no orbital, as between the atoms. Most metals' empty p shells aren't projected on, so their neighbours' counts and shares take in part of that weight.", "The remaining notes are on the crystal's structure and ground state.", "r²SCAN can choose the wrong magnetic order, or give one to a crystal that really has none.", "r²SCAN puts the magnetic metals Cr, Fe and Co too low in energy beside many of their compounds, so this crystal's energy above the hull may be too high."], "caution": "The crystal's structure or ground state is in some doubt; see the notes after the results.", "values": {"filled_shells": {"K 3p": {"electrons_per_atom": 6.0, "centre_eV": -13.92, "lower_mark_eV": -14.1, "upper_mark_eV": -13.8}, "Fe 3d": {"electrons_per_atom": 6.8, "centre_eV": -2.0, "lower_mark_eV": -4.5, "upper_mark_eV": -0.3}, "H 1s": {"electrons_per_atom": 1.3, "centre_eV": -3.52, "lower_mark_eV": -5.7, "upper_mark_eV": -2.6}}, "shares_within_0.3_eV_of_the_valence_band_top_percent": {"Fe 3d": 93, "H 1s": 3, "the rest": 4}, "shares_within_0.3_eV_of_the_conduction_band_bottom_percent": {"Fe 3d": 94, "H 1s": 1, "the rest": 5}, "shares_of_the_highest_filled_state_percent": {"Fe 3d": 96, "H 1s": 2, "the rest": 2}, "shares_of_the_lowest_empty_state_percent": {"Fe 3d": 95, "H 1s": 1, "the rest": 4}}, "structure": {"cell": {"a": 5.653, "c": 13.577}, "sites": [["K", "2b", 0, 0, 0.25], ["K", "4f", "1/3", "2/3", 0.0816], ["Fe", "4f", "1/3", "2/3", 0.6717], ["H", "6h", 0.5312, 0.0624, 0.25], ["H", "12k", 0.2064, 0.4128, 0.6032]], "relaxed_in": "r²SCAN", "starting_structure": "a guess, made by putting other elements into another crystal's structure, and relaxing or resizing it with learned potentials"}, "ground_state": {"method": "r²SCAN", "program": "our DFT code", "energy_above_hull_meV_per_atom": 1, "magnetic_order": "antiferromagnetic", "kind_of_order_is_decided_in_this_method": false}, "notes_on_the_results": {"notes": ["The highest energy at which K 3p holds most of the states is −13.73 eV, and the next band begins 6.40 eV above that.", "The remaining notes are on the crystal's structure and ground state.", "The magnetic order is undecided, since the lowest states are too close to rank with confidence.", "In its magnetic order, a distortion shifts atoms by up to 0.06 Å, which is averaged out in the structure that is given.", "Without a U, the gap in r²SCAN of a compound with moments on an open d shell can be several times too narrow."]}, "run_times": {"this_property": ["Our DFT code, r²SCAN single point with density of states (56 atoms, 45 k-points, 240-point k-mesh for the density of states, spin-polarised): 2.2 min on 16 vCPUs (AMD EPYC)."]}}